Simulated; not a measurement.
{"formula": "Fe2Zn11", "space_group": "I-43m", "property": "relaxed structure and formation energy", "method": {"name": "r²SCAN", "program": "dft", "known_error": "On magnetic metals in our tests, it missed measured formation enthalpies by 0.08 eV per atom and volumes by 2% on average. Its competing phases and elements may have used any of our builds. Put on one zero, their energies agreed within 0.13 meV per atom in nine of ten, but about one magnetic run in fifty ended in another state."}, "notes": ["A learned potential took the relaxation's first steps, and DFT finished it. No distortion of lower symmetry was looked for, except any that an order of spins or orbitals brings, so the crystal may be unstable against one.", "The hull is built from a list of measured and predicted phases of these elements, in the same method. Most of those were relaxed by a learned potential and then loosely by DFT, which in a few left the potential's cell as it was.", "In our tests the cohesive energies of 22 transition metals missed by 0.4 eV per atom on average, and a compound carries its elements' errors in proportion.", "The states at the Fermi level are averaged over about 0.1 eV.", "A label such as Zn1 counts that element's sites, in the structure's order.", "The formation energy is relative to ferromagnetic bcc Fe and hcp Zn.", "Our list of phases has no other structure of this formula, so none was compared.", "r²SCAN puts the magnetic metals Cr, Fe and Co too low in energy beside many of their compounds, so one that has been made can seem unstable, most of all where that element is among its competing phases. In our tests, the formation energies of CoSb, Co₂P, Zr₂Co, HfCo₂, FeGe, FeSi and Cr₃Si lay about 0.1 to 0.2 eV per atom above measured ones, but those of Pt's alloys with Cr or Fe (CrPt₃, FePt, FePt₃ and Fe₃Pt) lay about as far below.", "r²SCAN can give a metal moments that are too large, or that the real one lacks, and can choose the wrong order."], "caution": "Some of these results are doubtful; see the notes after them.", "structure": {"cell": {"a": 8.911}, "sites": [["Fe", "8c", 0.1727, 0.1727, 0.1727], ["Zn", "8c", 0.3927, 0.3927, 0.3927], ["Zn", "12e", 0.3546, 0, 0], ["Zn", "24g", 0.1909, 0.1909, 0.456]], "relaxed_in": "r²SCAN", "before_relaxation": {"source": "a guess, made by putting other elements into another crystal's structure, and relaxing or resizing it with learned potentials", "space_group": "I-43m", "cell": {"a": 8.93}, "sites": [["Fe", "8c", 0.1727, 0.1727, 0.1727], ["Zn", "8c", 0.3942, 0.3942, 0.3942], ["Zn", "12e", 0.3555, 0, 0], ["Zn", "24g", 0.1921, 0.1921, 0.4544]]}}, "values": {"formation_energy_eV_per_atom": -0.004, "energy_above_hull_meV_per_atom": 13, "cohesive_energy_eV_per_atom": 1.97, "band_gap_eV": 0.0, "states_at_fermi_level_per_eV_per_atom": 0.33, "unenhanced_sommerfeld_coefficient_mJ_per_K2_per_mol_of_atoms": 0.78, "density_g_per_cm3": 7.8, "volume_Å3_per_atom": 13.61, "magnetic_order": "ferromagnetic", "kind_of_order_is_decided_in_this_method": false, "net_moment_μB_per_formula_unit": 3.66, "dimensions_of_bonding": 3, "is_polar": false, "nearest_neighbours_Å": {"Fe–Zn": 2.53, "Zn–Zn": 2.57}, "neighbours": {"Fe": "12 Zn at 2.53 to 2.71 Å [icosahedron]", "Zn1": "9 Zn (3 at 2.59, 3 at 2.61 and 3 at 2.70 Å) and 3 Fe at 2.63 Å [icosahedron]", "Zn2": "11 Zn at 2.57 to 2.94 Å and 2 Fe at 2.71 Å", "Zn3": "2 Fe at 2.53 and 2.59 Å and 9 Zn at 2.57 to 2.94 Å"}, "lowest_mixture_of_other_formulas": [{"formula": "FeZn13", "space_group": "C2/m", "share_of_atoms": 0.651, "formation_energy_eV_per_atom": -0.009, "structure_is_from": "the Materials Project"}, {"formula": "Fe4Zn9", "space_group": "I-43m", "share_of_atoms": 0.349, "formation_energy_eV_per_atom": -0.031, "structure_is_from": "the Materials Project"}], "energy_above_that_mixture_meV_per_atom": 13}, "notes_on_the_results": {"notes": ["The relaxed crystal is itself among the listed phases, one built by analogy with a form of Ni₂Zn₁₁.", "The magnetic order is undecided, since the lowest states are too close to rank with confidence."]}, "run_times": {"relaxation_and_ground_state": ["The learned potential PET-OMat, first guess at the structure, which DFT may not use (26 atoms): 9 s on 4 vCPUs (AMD EPYC).", "r²SCAN single point, 3 runs (26 atoms): from 31 s (3×3×3 k-mesh, spin-polarised) to 2.1 min (108 k-points, spin-polarised, light settings) on 4 vCPUs (Intel Xeon), summing to 3.5 min.", "r²SCAN single point, 19 runs (spin-polarised): from 8 s (26 atoms, 5×5×5 k-mesh, light settings) to 4.2 min (104 atoms, 64 k-points) on 16 vCPUs, summing to 15 min.", "r²SCAN relaxation, 3 runs (spin-polarised, 5 steps): from 21 s (26 atoms, 5×5×5 k-mesh) to 5.5 min (104 atoms, 30 k-points) on 16 vCPUs (AMD EPYC), summing to 6.4 min.", "r²SCAN single point with band energies (26 atoms, 256 k-points, bands at 47 k-points, spin-polarised): 47 s on 16 vCPUs (AMD EPYC).", "Together these used 6.3 vCPU-hours."]}}